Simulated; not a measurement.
{"formula": "Sr2GaGeN", "space_group": "P2_1/m", "property": "point defect", "of": {"defect": "interstitial H"}, "method": {"name": "r²SCAN supercell at one k-point, searched from several starting structures in PBEsol, corrected for its size, and set against HSE06's band edges", "program": "VASP 6.6.1, with our DFT code for the band edges and the permittivity, and pydefect 0.10.1 for the correction", "known_error": "Hydrogen's levels were 0.07 eV from measured ones on average in eight semiconductors; formation energies were 0.5 eV off for Schottky and Frenkel pairs, nearly all in halides, and a like calculation of neutral oxygen vacancies was 0.8 eV off."}, "notes": ["Charges from +1 to −1 were calculated, in a supercell of 50 atoms whose images lie 10.1 Å apart. There, at one mean-value k-point, away from Γ, VASP relaxed twelve defect structures with PBEsol, and then, with r²SCAN, the best at each charge that the defect held. A relaxation stops, often at its first step in the second functional, once it is predicted to gain under 4 meV more in the first or 8 meV in the second, and that gain is counted. One that runs out of steps may have up to 50 meV left. The size correction (after Kumagai and Oba) uses a static permittivity of 15 to 29 by axis.", "H₂ is taken as no richer than at 1000 K and 1 bar, and all else is at 0 K.", "Only its likeliest places were calculated, so a lower one may have been missed. Only the nearest neighbours are listed, so longer bonds may be left out."], "caution": "The crystal's structure or ground state is in some doubt; see the notes after the results.", "values": {"host_band_gap_eV": 0.5, "stable_charges": [1, -1], "transition_levels": [{"charges": "+1/-1", "above_valence_band_eV": 0.34, "below_conduction_band_eV": 0.16}], "formation_energy_with_fermi_level_at_valence_band_top_eV": {"+1": 0.56, "-1": 1.25}, "formation_energy_with_fermi_level_in_mid_gap_eV": 0.81, "growth_for_these_energies": {"favours_the_defect": "most", "chemical_potentials_from_elements_at_0_K_eV": {"H": -0.71}, "in_equilibrium_with": ["H₂ gas at 1000 K and 1 bar"]}}, "structure": {"cell": {"a": 6.915, "b": 4.065, "c": 8.772, "beta": 108.63}, "sites": [["Sr", "2e", 0.1871, 0.25, 0.3776], ["Sr", "2e", 0.2016, 0.25, 0.9661], ["Ga", "2e", 0.5351, 0.25, 0.7533], ["Ge", "2e", 0.6747, 0.25, 0.2987], ["N", "2e", 0.8224, 0.25, 0.8293]], "relaxed_in": "r²SCAN", "starting_structure": "a calculated one from the Materials Project"}, "ground_state": {"method": "r²SCAN", "program": "our DFT code", "energy_above_hull_meV_per_atom": 0, "magnetic_order": "none"}, "notes_on_the_results": {"notes": ["Aligned by the mean electrostatic potential, HSE06's valence-band top lies 0.20 eV below r²SCAN's, and its conduction-band bottom 0.10 eV above r²SCAN's, whose gap is 0.20 eV with the supercell's settings. Unless it is said below, a deep level stays put while those edges move, so its depth changes by that edge's shift.", "The level (+1/−1) takes more than one electron at once (negative U), and there the charge 0 lies 0.13 eV higher by a hydrogen-like estimate.", "At a charge of +1, it has 1 N at 1.03 Å. At a charge of −1, it has 1 Ga at 1.70 Å and 3 Sr at 2.37 to 2.53 Å.", "The remaining notes are on the crystal's structure and ground state.", "In r²SCAN, a gap as narrow as this crystal's is often half the real one, or less."]}, "run_times": {"this_property": ["Our DFT code, r²SCAN single point (10 atoms, 36 k-points): 8 s on 4 vCPUs (AMD EPYC).", "Our DFT code, HSE06 single point with band energies (10 atoms, 72 k-points, bands at 3 k-points): 1.8 min on 16 vCPUs (AMD EPYC).", "Our DFT code, r²SCAN single point with band energies (10 atoms, 96 k-points, bands at 4 k-points): 13 s on 4 vCPUs (AMD EPYC).", "Our DFT code, r²SCAN DFPT Γ-point phonons, permittivity and Born charges with their ground state (10 atoms, 96 k-points, 672-point k-mesh for the density and further k-points of its own for the field's response): 3.1 min on 16 vCPUs (AMD EPYC).", "pydefect, finite-size charge corrections, 12 runs: 2 to 4 s each on 4 vCPUs, summing to 31 s.", "Its runs, timed or not, include those on the perfect crystal, and any on an element, but not those behind its hull of competing phases."]}}